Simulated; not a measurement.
{"material": "amorphous Si₇₈B₂₂ oxynitride with 53% N", "family": "silicate glasses and oxynitrides", "design": {"base": "Si", "second": "B", "second_percent": 22, "third": null, "third_percent": 0, "fourth": null, "fourth_percent": 0, "nitrogen": 53}, "nominal_atomic_percent": {"B": 8.82, "N": 31.75, "O": 28.16, "Si": 31.27}, "method": "One cell of this glass, which learned potentials quenched from the melt and DFT then relaxed. One cell's values scatter about the glass's. Springs kept the hot anions from pairing. So fast a quench leaves more disorder than a real glass has, and the composition may really crystallise or unmix. VASP then calculated the cells in r²SCAN+rVV10 at one k-point, without spin. A cell counts as relaxed if no force is over 0.15 eV/Å. A learned potential proposes how the ions follow a strain or a field, and directions in which it slides are pinned. That can leave one cell's modulus a fifth too high. The moduli are Voigt's averages, an upper bound. Neighbours are counted within 1.32 times the cation's usual distance to its three nearest anions, and their means are over the cations. The mean bond length averages each kind of bond's median. The formation energy is from the elements' crystals and molecules, whose runs had their own cutoff and k-meshes, with no correction. The electrons' responses are plain r²SCAN's. The spectrum is of independent electrons on a finer mesh, with the empty bands raised by HSE06's shift. Tauc's line is fitted where α is 30,000 to 200,000 per cm, and no gap is given where it ends well below the cells' lowest transitions. The index is at 633 nm, from ε∞ in a finite field, with that spectrum's dispersion.", "check_against_measurements": {"summary": "Against measurements on dense films and bulk glasses of oxides and oxynitrides, this method's mean error, and its root-mean-square error in a change, were: density 1% low and 5% (45 cases); Young's modulus 18% low and 21% (29 cases); index 1% high and 3% (34 cases); dielectric constant κ 3% low and 37% (76 cases); Tauc gap 13% low and 23% (31 cases, and 1 with no value). Over amorphous materials of all sorts, they were 1% high and 2% for 50 bond lengths, and 1% high and 13% for 53 coordination numbers. No formation energy or thermal conductivity was compared.", "properties": {"density": {"bar": "met", "least_change_taken_as_resolved": "12%"}, "Young's modulus": {"bar": "missed, with an error in a change of 21% (23% among films), against a bar of 11% and 64% for predicting no change", "least_change_taken_as_resolved": "26%"}, "refractive index": {"bar": "missed, with an error in a change of 4.1% among films, against a bar of 3.5% and 19% for predicting no change", "least_change_taken_as_resolved": "7%"}, "dielectric constant κ": {"bar": "missed, with an error in a change of 37% (45% among films), against a bar of 15% and 90% for predicting no change", "least_change_taken_as_resolved": "57%"}, "Tauc gap": {"bar": "missed, with an error in a change of 23%, against a bar of 9% and 39% for predicting no change", "least_change_taken_as_resolved": "26%"}, "mean bond length": {"bar": "missed, with an error in a change of 2.7% among films, against a bar of 2% and 22% for predicting no change", "least_change_taken_as_resolved": "4%"}, "mean coordination number": {"bar": "missed, with an error in a change of 13% (15% among films), against a bar of 10% and 69% for predicting no change", "least_change_taken_as_resolved": "17%"}}}, "caution": "Some of these results are doubtful; see the notes after them.", "atoms_in_the_cell": {"B": 9, "N": 31, "O": 27, "Si": 30}, "density_g_per_cm3": 2.536, "youngs_modulus_gpa": 141.638, "mean_coordination": 3.744, "mean_bond_length_angstrom": 1.644, "formation_energy_ev_per_atom": -1.772, "static_dielectric_constant": 5.829, "refractive_index": 1.745, "tauc_gap_ev": 4.944, "bulk_modulus_gpa": 95.595, "shear_modulus_gpa": 56.517, "electronic_dielectric_constant": 2.974, "hse06_gap_between_levels_at_gamma_ev": 2.901, "failures": [], "structure_from_the_learned_potential": {"cubic_cell_side_angstrom": 10.577, "positions_angstrom": {"B": [[2.329, 1.606, 10.333], [1.837, 9.173, 8.114], [9.137, 6.274, 9.755], [5.863, 6.605, 8.103], [10.373, 5.705, 1.128], [1.616, 8.944, 4.572], [2.06, 8.055, 10.106], [8.677, 3.412, 3.982], [6.127, 5.347, 3.865]], "N": [[7.595, 2.698, 3.505], [1.879, 7.943, 3.572], [9.154, 0.317, 3.678], [6.484, 0.405, 8.458], [10.137, 4.243, 1.011], [8.811, 4.857, 9.439], [1.295, 0.374, 2.497], [1.015, 1.164, 5.16], [10.044, 9.782, 0.722], [6.101, 7.916, 8.765], [5.757, 4.578, 2.635], [4.205, 7.208, 2.194], [0.743, 3.991, 5.844], [7.2, 0.986, 5.838], [4.528, 6.227, 7.574], [0.654, 5.879, 2.302], [1.165, 8.552, 9.168], [4.111, 7.257, 5.124], [3.073, 8.522, 7.585], [0.166, 6.545, 5.012], [1.037, 3.004, 3.226], [5.468, 9.344, 6.366], [9.704, 6.724, 0.429], [2.274, 8.788, 0.786], [2.707, 9.637, 5.227], [9.39, 4.594, 3.761], [0.213, 9.309, 4.646], [1.174, 0.737, 10.315], [9.518, 8.023, 2.786], [9.3, 5.474, 6.775], [1.635, 6.079, 7.402]], "O": [[3.506, 1.749, 3.387], [5.649, 1.791, 1.954], [5.258, 2.613, 7.588], [3.3, 1.322, 6.641], [9.368, 2.566, 4.962], [5.126, 8.907, 0.353], [2.951, 6.976, 9.816], [4.0, 10.114, 2.202], [1.399, 10.352, 7.514], [9.491, 10.232, 8.766], [7.745, 3.11, 7.571], [5.858, 5.101, 5.185], [3.271, 1.7, 9.346], [7.9, 8.996, 7.266], [6.198, 6.482, 0.528], [2.716, 3.586, 7.799], [3.302, 4.771, 5.595], [2.615, 2.258, 0.968], [10.306, 8.229, 7.022], [7.707, 8.556, 0.564], [6.816, 5.67, 7.851], [5.69, 0.059, 3.944], [7.652, 9.027, 4.657], [7.499, 3.377, 0.842], [6.481, 6.602, 3.409], [9.329, 1.983, 10.156], [8.907, 7.318, 8.895]], "Si": [[5.66, 6.213, 2.008], [3.905, 8.731, 6.124], [4.742, 0.802, 2.877], [10.056, 0.482, 10.037], [0.114, 6.712, 6.757], [0.335, 7.132, 3.412], [2.999, 6.927, 8.173], [8.138, 4.706, 7.852], [0.129, 4.28, 2.595], [0.307, 0.249, 3.875], [0.577, 2.701, 4.861], [10.012, 5.064, 5.301], [4.545, 5.762, 5.923], [8.929, 3.532, 0.024], [6.572, 3.116, 2.151], [3.876, 8.76, 1.326], [3.703, 2.281, 7.892], [6.353, 7.987, 10.433], [3.41, 7.345, 3.636], [6.496, 10.07, 5.242], [9.128, 9.17, 4.011], [8.165, 1.402, 4.536], [2.099, 0.361, 6.196], [2.096, 4.576, 6.693], [6.428, 9.431, 7.867], [2.15, 1.872, 2.479], [9.245, 8.307, 1.076], [6.693, 1.738, 7.478], [9.238, 8.754, 8.127], [1.14, 10.093, 0.978]]}}, "structure_relaxed_by_dft": {"cubic_cell_side_angstrom": 10.575, "positions_angstrom": {"B": [[2.328, 1.625, 10.333], [1.839, 9.174, 8.111], [9.143, 6.275, 9.752], [5.851, 6.602, 8.105], [10.373, 5.705, 1.126], [1.621, 8.932, 4.579], [2.052, 8.039, 10.113], [8.664, 3.42, 3.973], [6.14, 5.338, 3.863]], "N": [[7.582, 2.702, 3.509], [1.883, 7.914, 3.598], [9.154, 0.321, 3.679], [6.464, 0.411, 8.466], [10.132, 4.238, 1.009], [8.815, 4.854, 9.435], [1.3, 0.378, 2.507], [1.013, 1.17, 5.168], [10.044, 9.79, 0.72], [6.083, 7.914, 8.768], [5.76, 4.568, 2.627], [4.209, 7.182, 2.193], [0.735, 3.999, 5.845], [7.208, 0.975, 5.85], [4.521, 6.219, 7.574], [0.663, 5.871, 2.3], [1.18, 8.551, 9.167], [4.13, 7.27, 5.126], [3.072, 8.518, 7.579], [0.138, 6.551, 5.008], [1.035, 3.002, 3.23], [5.469, 9.345, 6.369], [9.702, 6.722, 0.429], [2.262, 8.769, 0.802], [2.708, 9.641, 5.224], [9.389, 4.586, 3.755], [0.215, 9.313, 4.652], [1.176, 0.751, 10.328], [9.529, 8.028, 2.775], [9.277, 5.472, 6.766], [1.624, 6.09, 7.39]], "O": [[3.514, 1.741, 3.402], [5.647, 1.768, 1.948], [5.262, 2.629, 7.578], [3.299, 1.332, 6.641], [9.362, 2.567, 4.973], [5.127, 8.886, 0.378], [2.946, 6.959, 9.82], [3.989, 10.094, 2.218], [1.396, 10.353, 7.508], [9.483, 10.237, 8.761], [7.745, 3.106, 7.574], [5.865, 5.104, 5.183], [3.263, 1.738, 9.34], [7.884, 8.998, 7.273], [6.216, 6.466, 0.517], [2.729, 3.611, 7.772], [3.288, 4.802, 5.556], [2.616, 2.265, 0.979], [10.301, 8.243, 7.014], [7.711, 8.56, 0.55], [6.811, 5.665, 7.87], [5.708, 0.059, 3.943], [7.662, 9.02, 4.655], [7.505, 3.358, 0.848], [6.501, 6.599, 3.393], [9.335, 1.986, 10.128], [8.916, 7.318, 8.885]], "Si": [[5.666, 6.199, 1.996], [3.906, 8.735, 6.116], [4.741, 0.784, 2.883], [10.065, 0.483, 10.033], [0.104, 6.724, 6.752], [0.342, 7.129, 3.408], [2.989, 6.927, 8.171], [8.131, 4.703, 7.853], [0.128, 4.278, 2.591], [0.307, 0.252, 3.884], [0.576, 2.703, 4.871], [9.994, 5.065, 5.296], [4.55, 5.772, 5.918], [8.929, 3.527, 0.018], [6.564, 3.099, 2.148], [3.867, 8.736, 1.342], [3.707, 2.301, 7.884], [6.353, 7.98, 10.43], [3.41, 7.311, 3.641], [6.504, 10.06, 5.248], [9.137, 9.17, 4.004], [8.162, 1.406, 4.537], [2.102, 0.365, 6.192], [2.091, 4.596, 6.671], [6.407, 9.433, 7.88], [2.155, 1.874, 2.492], [9.249, 8.309, 1.069], [6.691, 1.736, 7.483], [9.233, 8.759, 8.122], [1.146, 10.095, 0.991]]}}, "notes_on_the_results": {"known_limit": "Over the 6 cells of amorphous Si₇₈B₂₂ oxynitride with 53% N, 5 of the 51 B atoms have only two neighbours. The learned potential's fast quench often leaves such atoms, so boron's coordination here, and the properties that depend on it, needn't be a real glass's."}, "run_times": ["melt and quench on the learned potential PET-MAD-S 1.6 (with VASP's single points, to correct its pressure), 6 runs (95 to 97 atoms): 5,120 to 6,515 s each on 4 vCPUs (AMD EPYC, Intel Xeon).", "r²SCAN+rVV10 relaxation in VASP, 6 runs (95 to 97 atoms): 119 to 569 s each on 16 vCPUs (AMD EPYC, Intel Xeon).", "r²SCAN response to a field in VASP, 4 runs (95 to 97 atoms): 457 to 1,548 s each on 16 vCPUs (AMD EPYC, Intel Xeon).", "r²SCAN+rVV10 force constants in VASP, 4 runs (95 to 97 atoms): 287 to 808 s each on 16 vCPUs (AMD EPYC, Intel Xeon).", "r²SCAN+rVV10 elastic constants in VASP, 6 runs (95 to 97 atoms): 429 to 926 s each on 16 vCPUs (AMD EPYC, Intel Xeon).", "HSE06 levels in VASP, 4 runs (95 to 97 atoms): 57 to 156 s each on 16 vCPUs (AMD EPYC, Intel Xeon).", "r²SCAN optical spectrum in VASP, 4 runs (95 to 97 atoms): 458 to 1,074 s each on 16 vCPUs (AMD EPYC, Intel Xeon)."]}